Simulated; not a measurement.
{"formula": "Ba3GaSn2O9", "space_group": "P-3m1", "property": "magnetic ordering temperature, exchange couplings and magnons", "method": {"name": "r²SCAN linear response, with a classical Monte Carlo", "program": "The DFT code and UppASD 6.0.2"}, "notes": ["These values belong to the calculated collinear order, which may well not be the real one, and another order would have others.", "The spins are turned slightly, with all the electrons free to relax, and the energy is mapped on E = −Σ J e·e over pairs of unit vectors, so a positive J favours parallel spins.", "The Curie–Weiss temperature is much rougher than an ordering temperature, and can have the wrong sign where couplings compete.", "A coupling's neighbours are the number of such pairs that an atom of its first site has, on average.", "An element's sites are numbered as they come in the structure.", "The values leave out spin–orbit coupling.", "The remaining notes are on the crystal's structure and ground state.", "r²SCAN can give a metal moments that are too large, or that the real one lacks, and can choose the wrong order."], "caution": "Some of these results are doubtful; see the notes after them.", "values": {"curie_temperature_K": 79, "mean_field_temperature_K": 108, "curie_weiss_temperature_K": 108, "model_keeps_the_order": true, "magnon_bandwidth_meV": 495, "mean_spins_with_what_they_induce_μB": {"O2": 0.16}, "chief_couplings": [{"pair": "O2–O2", "distance_Å": 2.84, "neighbours": 4, "J_meV": 2.91}, {"pair": "O2–O2", "distance_Å": 2.94, "neighbours": 2, "J_meV": 3.68}, {"pair": "O2–O2", "distance_Å": 4.02, "neighbours": 1, "J_meV": 2.86}, {"pair": "O2–O2", "distance_Å": 4.09, "neighbours": 2, "J_meV": 1.52}, {"pair": "O2–O2", "distance_Å": 5.01, "neighbours": 8, "J_meV": -0.76}, {"pair": "O2–O2", "distance_Å": 5.78, "neighbours": 4, "J_meV": 1.54}, {"pair": "O2–O2", "distance_Å": 5.78, "neighbours": 2, "J_meV": 0.3}, {"pair": "O2–O2", "distance_Å": 5.85, "neighbours": 2, "J_meV": 0.87}]}, "structure": {"cell": {"a": 5.784, "c": 7.102}, "sites": [["Ba", "1a", 0, 0, 0], ["Ba", "2d", "1/3", "2/3", 0.3375], ["Ga", "1b", 0, 0, 0.5], ["Sn", "2d", "1/3", "2/3", 0.8294], ["O", "3e", 0.5, 0, 0], ["O", "6i", 0.1639, 0.8361, 0.6633]], "relaxed_in": "r²SCAN", "starting_structure": "a calculated one from the Alexandria database"}, "ground_state": {"method": "r²SCAN", "program": "dft", "energy_above_hull_meV_per_atom": 78, "magnetic_order": "ferromagnetic", "kind_of_order_is_decided_in_this_method": false}, "notes_on_the_results": {"notes": ["No d or f shell in it has a moment of over 0.25 μB, so the model takes the atoms with the largest moments for its spins. Such moments needn't act as rigid spins, so its temperatures may be far off.", "An oxide or a halide without a gap is often a false metal, whose couplings can be far from the real crystal's.", "In this calculation it is a metal.", "All of one atom's couplings add up to: O2 +27.9 meV. The model fades them out between 12 and 24 Å, and each sum is of the faded ones, though the chief couplings are given whole.", "In the model this order is stable against every small turn, so no spiral, canting or other order lies lower.", "Moments this small change their size as they turn, which the model leaves out, so the temperatures may be wrong by a factor of two or more. Couplings that oppose this order cancel 33% of those that favour it. The Monte Carlo's figure is sensitive to errors in that share.", "The magnons are from linear spin-wave theory without anisotropy, and the stiffness D of ħω = Dq² is 624 meV Å², the geometric mean of three principal values that run from 420 to 760. That is an exchange stiffness A of 1.2 pJ/m. But the long waves depend too much on distant couplings for that to be given as a value. The higher magnons would be broadened by the electrons' spin flips. The model holds these small moments at a fixed size, so its magnons may be far off.", "The response is on a k-mesh of 525 points, with a smearing of 0.1 eV.", "A metal's distant couplings converge slowly. In our test on 142 metals of up to 16 atoms, by the force theorem, a k-mesh 1.5 times as fine, with the couplings faded out by 36 Å, changed the mean-field temperature by a median 1%. It changed those stiffnesses and magnon speeds that we would give as values by a median 3%, and one in ten by over 14%, and it reversed the order's stability against small turns in 9 of the metals.", "The remaining notes are on the crystal's structure and ground state.", "The magnetic order is undecided, since a rougher run with opposed spins, which are slight within the atomic spheres, ended near or below parallel spins and wasn't followed up.", "The ground state's Fermi level lies about 0.2 eV below a gap of about 1.9 eV, with 1 hole between them for every 15 atoms. The crystal's carriers and moments are those of holes in its anions' p bands. A functional without exact exchange spreads such holes too far, and so can a hybrid on the same symmetric structure. A real crystal would probably trap them, on single anions or in bonds between two, and not be a magnetic metal."]}, "run_times": {"this_property": ["r²SCAN single point (15 atoms, 100 k-points, spin-polarised, light settings): 13 s on 4 vCPUs (AMD EPYC).", "r²SCAN single point with exchange couplings (15 atoms, 525 k-points, spin-polarised): 8.8 min on 8 vCPUs (Intel Xeon).", "UppASD, classical Heisenberg Monte Carlo temperature scan with the model's ground state and spin waves (6 spins and 5,094 couplings per cell, supercells of some thousands of spins): 4.2 min on 4 vCPUs (AMD EPYC).", "Together these used 88 vCPU-minutes."]}}